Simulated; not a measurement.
{"formula": "LiCrW2O8", "space_group": "C2/c", "property": "refractive index and optical absorption", "method": {"name": "r²SCAN+U by independent particles, moved to HSE06's gap, without excitons, local fields, phonons or spin–orbit coupling", "program": "dft", "known_error": "We have no test on magnets, and in our tests on 54 other crystals with direct gaps over 1.2 eV, it missed the refractive index measured below the gap by 3% on average."}, "notes": ["In a magnet one shift for all transitions is crude, and those within an ion's own shell, which colour many such crystals, are missing. If p, d or f levels of W form a band edge, spin–orbit coupling mixes them, which can brighten a weak or forbidden transition, though not one that parity forbids.", "The onsets share the error of HSE06's gap. In our tests on 44 magnetic insulators of 3d metals, HSE06 missed the measured gap, mostly an edge of absorption, by 0.7 eV on average, and was usually too wide.", "The remaining notes are on the crystal's structure and ground state.", "In our tests on oxides, the gap in r²SCAN with a U missed measured ones by 0.5 eV on average, and was about as often too wide as too narrow.", "r²SCAN+U can choose the wrong magnetic order, or give one to a crystal that really has none."], "structure": {"cell": {"a": 9.236, "b": 11.37, "c": 4.888, "beta": 90.41}, "sites": [["Li", "4e", 0, 0.1541, 0.25], ["Cr", "4e", 0, 0.6749, 0.25], ["W", "8f", 0.2494, 0.4086, 0.2597], ["O", "8f", 0.1183, 0.3187, 0.085], ["O", "8f", 0.1228, 0.1955, 0.6048], ["O", "8f", 0.135, 0.4399, 0.5815], ["O", "8f", 0.1465, 0.0476, 0.051]], "relaxed_in": "r²SCAN+U (U = 1 eV on Cr and 3 eV on W)", "starting_structure": "a calculated one from the Materials Project"}, "values": {"refractive_index_at_long_wavelengths": 2.22, "electronic_permittivity": 4.93, "refractive_index_at_589_nm": 2.29, "refractive_index_at_589_nm_by_polarisation": {"along b": 2.22, "at 30° from c": 2.29, "at 31° from a": 2.36}, "birefringence_at_long_wavelengths": 0.125, "birefringence_at_589_nm": 0.139, "abbe_number": 24, "onset_of_direct_absorption_at_1_per_μm_eV": 4.05, "onset_above_band_gap_eV": 0.25, "onset_of_direct_absorption_at_10_per_μm_eV": 4.56, "direct_absorption_at_589_nm_per_μm": 0, "efficiency_of_an_ideal_solar_cell_0.5_μm_thick_by_direct_absorption_percent": 0.0}, "ground_state": {"method": "r²SCAN+U", "program": "dft", "energy_above_hull_meV_per_atom": 0, "magnetic_order": "antiferromagnetic"}, "notes_on_the_results": {"notes": ["Every transition is moved up by 1.18 eV, which makes the least direct gap 3.92 eV, as in HSE06. The band gap in HSE06 is 3.80 eV, and without phonons nothing is absorbed between the two.", "The transition across r²SCAN+U's least direct gap, at Γ, is forbidden or nearly so: its Kane energy 2|p|²/m is under 0.01 eV. The first transition at that point whose mean Kane energy is 1 eV or more lies 1.97 eV higher.", "The polarisations' onsets lie close together: their spread, from where one reaches 1 per μm to where all do, is 0.05 eV.", "Up to 11 eV, the mean ε₂, smoothed, has a peak of 7.5 at 6.4 eV."]}, "run_times": {"this_property": ["HSE06 single point with band energies (24 atoms, 30 k-points, bands at 4 k-points, spin-polarised): 90 s on 16 vCPUs (AMD EPYC).", "r²SCAN+U single point with independent-particle optics, 2 runs (24 atoms, 168 k-points, spin-polarised): 79 s (1 k-point for the optics, 65 empty bands) and 20 min (91 empty bands) on 16 vCPUs (AMD EPYC).", "Together these used 6.1 vCPU-hours."]}}